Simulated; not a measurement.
{"formula": "Li6AsS5I", "space_group": "Cc", "property": "electric field gradients and quadrupole couplings", "method": {"name": "r²SCAN", "program": "dft", "known_error": "In our tests on 74 crystals, 83 quadrupole couplings of various elements lay typically 10% from the measured ones, and within 25% four times in five, though small ones can be far off."}, "notes": ["The gradients are for atoms at rest. Vzz is the tensor's principal value of largest size. A coupling is the size of eQVzz/h, for the isotope's tabulated quadrupole moment Q (Stone, IAEA, INDC(NDS)-0833, 2021). A site's number counts its element's sites in the structure's order.", "Spin–orbit coupling is left out, which can move the gradients at and beside I. In our tests it moved some heavy elements' by next to nothing, and Bi's in Bi₂Se₃ by over half.", "The remaining notes are on the crystal's structure and ground state.", "The gap in r²SCAN is typically 20 to 30% too narrow, by our tests.", "With spin–orbit coupling a gap in r²SCAN is usually too narrow, so it needn't be nearer the real one than the gap without."], "caution": "Some of these results are doubtful; see the notes after them.", "values": {"sites": {"Li1": {"Vzz_1e21_V_per_m2": -0.159, "asymmetry": 0.81, "isotope": "7Li", "quadrupole_coupling_size_MHz": 0.153, "highest_NQR_line_MHz": 0.085}, "Li2": {"Vzz_1e21_V_per_m2": 0.145, "asymmetry": 0.97, "isotope": "7Li", "quadrupole_coupling_size_MHz": 0.14, "highest_NQR_line_MHz": 0.08}, "Li3": {"Vzz_1e21_V_per_m2": -0.126, "asymmetry": 0.92, "isotope": "7Li", "quadrupole_coupling_size_MHz": 0.122, "highest_NQR_line_MHz": 0.069}, "Li4": {"Vzz_1e21_V_per_m2": -0.137, "asymmetry": 0.69, "isotope": "7Li", "quadrupole_coupling_size_MHz": 0.132, "highest_NQR_line_MHz": 0.071}, "Li5": {"Vzz_1e21_V_per_m2": 0.152, "asymmetry": 0.88, "isotope": "7Li", "quadrupole_coupling_size_MHz": 0.147, "highest_NQR_line_MHz": 0.083}, "Li6": {"Vzz_1e21_V_per_m2": -0.116, "asymmetry": 0.62, "isotope": "7Li", "quadrupole_coupling_size_MHz": 0.112, "highest_NQR_line_MHz": 0.059}, "As": {"Vzz_1e21_V_per_m2": 0.56, "asymmetry": 0.51, "isotope": "75As", "quadrupole_coupling_size_MHz": 4.19, "highest_NQR_line_MHz": 2.18}, "S1": {"Vzz_1e21_V_per_m2": 22.1, "asymmetry": 0.06, "isotope": "33S", "quadrupole_coupling_size_MHz": 37.2, "highest_NQR_line_MHz": 18.6}, "S2": {"Vzz_1e21_V_per_m2": 0.44, "asymmetry": 0.48, "isotope": "33S", "quadrupole_coupling_size_MHz": 0.739, "highest_NQR_line_MHz": 0.383}, "S3": {"Vzz_1e21_V_per_m2": 22.3, "asymmetry": 0.02, "isotope": "33S", "quadrupole_coupling_size_MHz": 37.5, "highest_NQR_line_MHz": 18.7}, "S4": {"Vzz_1e21_V_per_m2": 22.4, "asymmetry": 0.07, "isotope": "33S", "quadrupole_coupling_size_MHz": 37.5, "highest_NQR_line_MHz": 18.8}, "S5": {"Vzz_1e21_V_per_m2": 22.5, "asymmetry": 0.01, "isotope": "33S", "quadrupole_coupling_size_MHz": 37.8, "highest_NQR_line_MHz": 18.9}, "I": {"Vzz_1e21_V_per_m2": 2.29, "asymmetry": 0.78, "Vzz_axis": "at 79° to its shortest bond (to Li)", "isotope": "127I", "quadrupole_coupling_size_MHz": 38.1, "highest_NQR_line_MHz": 10.4}}}, "structure": {"cell": {"a": 12.545, "b": 7.163, "c": 12.637, "beta": 108.96}, "sites": [["Li", "4a", 0, 0.0018, 0], ["Li", "4a", 0.0149, 0.4807, 0.4997], ["Li", "4a", 0.0173, 0.333, 0.2], ["Li", "4a", 0.1866, 0.249, 0.9214], ["Li", "4a", 0.2069, 0.01, 0.6928], ["Li", "4a", 0.2886, 0.4183, 0.1873], ["As", "4a", 0.2501, 0.2443, 0.4528], ["S", "4a", 0.067, 0.2352, 0.3941], ["S", "4a", 0.1232, 0.2519, 0.0802], ["S", "4a", 0.3036, 0.4925, 0.3855], ["S", "4a", 0.3125, 0.0025, 0.8926], ["S", "4a", 0.314, 0.2533, 0.6343], ["I", "4a", 0.0063, 0.2505, 0.6951]], "relaxed_in": "r²SCAN", "starting_structure": "a calculated one from the Materials Cloud three-dimensional crystals database, as copied in the data set Massive Atomic Diversity"}, "ground_state": {"method": "r²SCAN", "program": "dft", "energy_above_hull_meV_per_atom": 0, "magnetic_order": "none"}, "notes_on_the_results": {"notes": ["By Löwdin's projections, I's p orbital along the axis of Vzz holds 1.88 electrons, and the two across it 1.89 each on average. These counts move charge from anions to cations, so they compare only between sites with like neighbours, and to about 0.03 electron. In our tests an imbalance of under 0.2 electron followed the gradient poorly.", "Where the asymmetry is near 1, Vzz's sign and axis say little.", "The remaining notes are on the crystal's structure and ground state.", "The competing phase LiI in space group P6_3mc has its ions in tetrahedra, and isn't the usual form, which is rock salt."]}, "run_times": {"this_property": ["r²SCAN single point with electric field gradients (26 atoms, 72 k-points): 16 s on 16 vCPUs (AMD EPYC).", "r²SCAN single point (26 atoms, 72 k-points): 19 s on 16 vCPUs (AMD EPYC).", "Together these used 9.3 vCPU-minutes."]}}